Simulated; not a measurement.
{"fragment": "Si2Cl6", "formula": "Si2Cl6", "covered_by": "CO*, 4 in the cell, or 3.6 a nm²", "face": "CoSi₂(111)", "about": "Part of a network of reactions for the thermal atomic layer deposition of CoSi2 on itself. The slab was cut from the crystal at rev-vdW-DF2's lattice (a = 5.349 Å), and is 10.7 Å thick, with its lowest 50% of atoms held and Si outermost. In rev-vdW-DF2 it had the lowest surface energy of 18 endings of 9 low-index faces that aren't polar, each in its smallest cell, at chemical potentials midway between those of the film's equilibria with its two neighbouring solids. In rev-vdW-DF2's tests of this slab with Cl, CO and an adatom, a finer k-mesh than the energies' moved an energy of adsorption by up to 0.02 eV (1.6%), a wider cell (where the site was the same) by 0.01 eV (1.2%), and more held layers by 0.09 eV (7.5%), where the percentages are of those energies' mean size.", "method": "Plane-wave PAW DFT in our DFT code. rev-vdW-DF2 made the structures and vibrations, from starts that learned potentials proposed, and r²SCAN+rVV10, optB88-vdW and RPBE are single points on those structures. optB88-vdW is close kin to rev-vdW-DF2, so their agreement shows little. RPBE has no dispersion, so it binds large fragments too weakly, to the slab and to each other. A star marks what is adsorbed. Energies are electronic, with no zero-point energy unless they say so. PET-MAD ran with D3 dispersion. The slab is Co36Si72, with its lowest 54 atoms held, in a cell of 1.12 nm² by 30 Å, with a dipole correction. Its k-mesh is 2×2 shifted for structures and 3×3 shifted for energies, which are extrapolated from a Gaussian smearing of 0.2 eV. Each energy had a search for lower electronic states. rev-vdW-DF2's also tested for a magnet, and the other methods have spin only where it found one. In a bond or a structure the slab's atoms are marked (s) and the layer's (l), and z is from the slab's highest atom under the layer alone. Atoms count as bonded within 1.22 times the sum of their covalent radii plus 0.1 Å, and hollows of different stacking aren't told apart. Wavenumbers are with the slab held still, so by the reduced mass the stretch of a bond to one of its atoms is too low, by up to about half where that atom is much the lighter. The layer is held still too, so the stretch of a heavy atom's bond to one of its light atoms can be several times too low. The layer's copies are spectators, and whatever the equation names is added to them. Every structure has that same count, which stay whole on the slab but are arranged anew, and its energy is taken against the layer alone, as its own search arranged it, which needn't be the lowest way. What is added can squeeze the spectators into the rest of a small cell, which can cost more than on a wide face at this coverage. Only a metal atom that is added, bare or in a complex, may bond to spectators, and not if one of its ligands is their like. Any other bond to one counts as another species, and so as another step. Whether such a layer would form, or last at a process's temperature, isn't tested here.", "the_layer_alone_in_rev-vdW-DF2": {"copies_by_their_bonds": {"C to 1 Co": 4}}, "known_errors": ["Against 9 binding energies of H, O and small molecules on Ru, Rh and Ir, derived from measurements, the mean absolute error was 0.33 eV (29% of the mean size) in rev-vdW-DF2, 0.49 (43%) in r²SCAN+rVV10, 0.33 (29%) in optB88-vdW and 0.29 (25%) in RPBE. In rev-vdW-DF2, all of them were too strong. RPBE's error is mostly that of NH₃ and two alkanes, which it binds too weakly or not at all. In rev-vdW-DF2, 7 differences between them of over 0.2 eV (0.61 on average) were 25% off, and 100% had the right sign. So rev-vdW-DF2 missed our pass mark (0.2 eV and 25%, with differences under 50% off and 85% right in sign). Trends between faces are barely tested. No measured case had a halogen, a precursor or a large ligand, or was on Mo or a compound.", "That check is of clean faces. Among spectators only two values were checked, water's binding among O on Ru and CO's barrier to burning among O on Rh (with 0.44 of a layer, against the measured 0.5), and the mean absolute error was 0.18 eV (20% of the mean size) in rev-vdW-DF2, 0.33 (37%) in r²SCAN+rVV10, 0.18 (21%) in optB88-vdW and 0.27 (30%) in RPBE. These are too few for a pass.", "A lower arrangement may exist. A fragment that is no step's reactant has seldom had such a start.", "Of 161 random states and tops on covered faces, a search twice as long from another seed found one lower by over 0.1 eV for 29 (18%), by 1.12 eV at most, and only a higher one for 25. It found one for 1 of the 2 that had none.", "In 14 random cases with no spin in the narrower cells, VASP's r²SCAN+rVV10 gave the saddles' heights over their two ends within 0.008 eV of this program's on average (1.0% of their mean size), and 0.04 eV at worst."], "search": "The learned potential PET-MAD relaxed 56 starts, and then 32 changes to the lowest. The starts brought the free molecule down onto the layer or into a hole in it, or took its poses from the clean face, so a lower form may lie behind a barrier. Another learned potential relaxed the lowest again. DFT relaxed 4 of the proposed structures.", "reaction": "Si2Cl6(g) → Si2Cl6*", "its_energy_eV": {"covered": {"rev-vdW-DF2": -0.61, "r²SCAN+rVV10": -0.64, "optB88-vdW": -0.83, "RPBE": 0.38, "range": "1.21 eV, 197% of their mean size (0.22 eV without RPBE)", "signs": "differ, but only by RPBE's"}, "clean": {"rev-vdW-DF2": -0.49, "r²SCAN+rVV10": -0.51, "optB88-vdW": -0.65, "RPBE": 0.37}}, "rise_from_the_clean_face_eV": {"rev-vdW-DF2": -0.12, "r²SCAN+rVV10": -0.13, "optB88-vdW": -0.18, "RPBE": 0.01, "range": "0.19 eV, 173% of their mean size (0.06 eV without RPBE)", "signs": "too near zero to tell"}, "in_rev-vdW-DF2": {"bonded": "it lies clear of the slab", "bonded_on_the_clean_face": "no bond to the slab", "bonds_to_the_slab_Å": "none, and the nearest contact is 3.47 Å", "own_bonds_Å": {"Cl1–Si2": 2.06, "Si2–Cl3": 2.06, "Si2–Cl4": 2.04, "Si2–Si5": 2.34, "Si5–Cl6": 2.04, "Si5–Cl7": 2.04, "Si5–Cl8": 2.06}, "bader_charge_e": -0.01, "bader_charges_e": {"Cl1": -0.72, "Si2": 2.13, "Cl3": -0.72, "Cl4": -0.71, "Si5": 2.16, "Cl6": -0.71, "Cl7": -0.71, "Cl8": -0.73}, "work_function_eV": {"the_layer_alone": 5.38, "with_it": 5.06}, "wavenumbers_cm-1": "13 17 27 32 35 37 43 60 67 117 119 123 164 166 197 197 226 328 427 551 557 577 579 593", "to_the_nearest_spectators_Å": ["Cl1–O(l) 3.47", "Cl3–O(l) 3.49", "Cl8–O(l) 3.52"], "structure_Å": "Cl1 0.00 0.00 3.33; Si2 -1.18 1.29 4.41; Cl3 -2.84 1.79 3.31; Cl4 -1.77 0.37 6.14; Si5 0.02 3.23 4.92; Cl6 1.69 2.73 6.00; Cl7 -1.17 4.49 6.00; Cl8 0.60 4.16 3.18; O(l) -2.97 -1.65 2.62; O(l) -2.80 5.21 2.62; O(l) 3.03 1.68 2.61"}, "run_times": ["a search for a fragment's layers with the learned potential PET-MAD (144 atoms): 5,457 s on 16 vCPUs (AMD EPYC).", "anneals by molecular dynamics, and relaxations with a learned potential, and not DFT (116 atoms): 148 s on one shared H100.", "relaxations with a learned potential, and not DFT, 2 runs (116 to 124 atoms): 1 s each on one shared H100.", "rev-vdW-DF2 relaxation of a slab in our DFT code, 7 runs (116 to 124 atoms): 117 to 413 s each on 16 vCPUs (AMD EPYC, Intel Xeon).", "rev-vdW-DF2 single point on a slab in our DFT code, with a search for lower electronic states, 4 runs (116 to 124 atoms): 44 to 869 s each on 16 vCPUs (AMD EPYC, Intel Xeon).", "a search for a fragment's poses with the learned potential PET-MAD (116 atoms): 670 s on 16 vCPUs (AMD EPYC).", "a search for a fragment's poses among spectators with the learned potential PET-MAD (124 atoms): 653 s on 16 vCPUs (Intel Xeon).", "r²SCAN+rVV10 single point on a slab in our DFT code, with a search for lower electronic states, 2 runs (116 to 124 atoms): 200 to 807 s each on 16 vCPUs (AMD EPYC, Intel Xeon).", "optB88-vdW single point on a slab in our DFT code, with a search for lower electronic states, 2 runs (116 to 124 atoms): 74 to 160 s each on 16 vCPUs (AMD EPYC).", "RPBE single point on a slab in our DFT code, with a search for lower electronic states, 2 runs (116 to 124 atoms): 39 to 49 s each on 16 vCPUs (AMD EPYC).", "rev-vdW-DF2 force constants of an adsorbate by finite differences in our DFT code, 2 runs (124 atoms): 498 to 797 s each on 16 vCPUs (AMD EPYC, Intel Xeon)."]}